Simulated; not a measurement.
{"formula": "SrPtGaAl2", "space_group": "I4mm", "property": "plasma frequency and Fermi velocity", "method": {"name": "r²SCAN", "program": "The DFT code and BoltzTraP2 26.3.1", "known_error": "In our tests on 28 metals, its plasma frequencies missed the measured ones by 13% in the median and were mostly too high, most of all in the magnets Fe and FeSn, at 1.7 and 2.6 times the measured."}, "notes": ["BoltzTraP2 interpolated the bands from 180 irreducible k-points. The sums over the Fermi surface are at 300 K, without spin–orbit coupling. The plasma frequency is Drude's, unscreened. All electrons are taken to have one mean free path λ, which isn't calculated. Correlations that make electrons heavier are left out."], "values": {"plasma_frequency_eV": 5.31, "rms_fermi_velocity_1e5_m_per_s": 7.7, "resistivity_times_mean_free_path_1e-16_ohm_m2": 14.1, "lowest_plasma_frequency_eV": 5.29, "highest_plasma_frequency_eV": 5.32, "resistivity_times_mean_free_path_along_best_axis_1e-16_ohm_m2": 13.4, "resistivity_times_mean_free_path_along_worst_axis_1e-16_ohm_m2": 15.6}, "structure": {"cell": {"a": 4.303, "c": 10.971}, "sites": [["Sr", "2a", 0, 0, 0], ["Pt", "2a", 0, 0, 0.3679], ["Ga", "2a", 0, 0, 0.6026], ["Al", "4b", 0, 0.5, 0.2499]], "relaxed_in": "r²SCAN", "starting_structure": "a calculated one from the Open Quantum Materials Database"}, "ground_state": {"method": "r²SCAN", "program": "dft", "energy_above_hull_meV_per_atom": 36, "magnetic_order": "none"}, "notes_on_the_results": {"notes": ["The plasma frequency is 5.32 eV in the ab plane and 5.29 along c, with a root mean square of 5.31. On their own k-mesh, these sums have 0.37 states per eV and atom at the Fermi level.", "The resistivity times λ is 13.4 × 10⁻¹⁶ Ω m² in the ab plane and 15.6 along c, with a harmonic mean of 14.1."]}, "run_times": {"this_property": ["r²SCAN single point with band energies, 3 runs (5 atoms, 512 k-points): from 14 s (bands at 89 k-points) to 30 s (bands at 320 k-points) on 4 vCPUs (AMD EPYC), summing to 62 s.", "BoltzTraP2, band interpolation and Boltzmann transport, 2 runs (5 atoms, 4 bands): 9 s (89 irreducible k-points) and 10 s (180 irreducible k-points) on 4 vCPUs (AMD EPYC).", "Together these used 5.4 vCPU-minutes."]}}